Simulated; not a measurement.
{"formula": "Ag2Ta4O11", "space_group": "R-3c", "property": "Seebeck coefficient against doping and temperature", "of": {"carriers": "electrons"}, "method": {"name": "Boltzmann equation at a constant relaxation time, on HSE06's bands with spin–orbit coupling, as our own script fitted them to its levels and r²SCAN's", "program": "The DFT code and BoltzTraP2 26.3.1", "known_error": "In our only tests with gaps over 1 eV in r²SCAN, on three oxides and TiCoSb, whose gaps reach 2.2 eV, it fell short of all 14 measured coefficients, typically by a third. Our checks add no k-points between the lines that a note describes, so a value can occasionally be off by several times what they show, above all where many bands cross near an edge, as in a supercell."}, "notes": ["Each mass is that of one parabolic band with as many electrons and the same conductivity or Seebeck coefficient.", "The values without an axis are for grains of all orientations side by side.", "While one sign of carrier conducts, the coefficient depends on how the relaxation time changes with energy, and not on its length. The second set of values has scattering in proportion to the density of states, which in doped crystals missed measurements by more, nearly always falling short, and sometimes had the wrong sign.", "The highest power factor is sought among the dopings of 10¹⁷ to 10²¹ per cm³ that give the coefficient the carriers' own sign, and leave the Fermi level within 0.5 eV of the gap.", "Doping only moves the Fermi level in the static crystal's bands, which is crude at 10²¹ per cm³. Phonon drag and polarons are left out, and whether the crystal can be so doped or so heated isn't calculated.", "The remaining notes are on the crystal's structure and ground state.", "r²SCAN puts Cu's and Ag's filled d levels too high, so such a compound's gap is typically 0.8 to 1.5 eV too narrow, and can close."], "values": {"net_doping_per_cm3": [1e+18, 1e+19, 1e+20, 1e+21], "seebeck_coefficient_microvolt_per_K": {"300 K": [-435, -249, -149, -90], "600 K": [-641, -446, -270, -124], "900 K": [-722, -524, -331, -151]}, "seebeck_coefficient_with_scattering_by_density_of_states_microvolt_per_K": {"300 K": [-366, -177, -31, null], "600 K": [-505, -308, -125, 15], "900 K": [-591, -393, -199, -30]}, "seebeck_coefficient_by_axis_microvolt_per_K": {"a": {"300 K": [-429, -242, -132, -81], "600 K": [-622, -426, -251, null], "900 K": [-706, -508, -316, null]}, "c": {"300 K": [-452, -270, -192, -103], "600 K": [-682, -486, -306, -141], "900 K": [-748, -550, -354, -165]}}, "conductivity_over_relaxation_time_1e18_per_ohm_m_s": {"300 K": [0.049, 0.47, 3.6, 20], "600 K": [0.026, 0.25, 2.3, 16], "900 K": [0.016, 0.16, 1.6, null]}, "conductivity_over_relaxation_time_by_axis_1e18_per_ohm_m_s": {"a": {"300 K": [0.055, 0.53, 3.8, 18], "600 K": [0.026, 0.25, 2.2, null], "900 K": [0.015, 0.15, 1.4, null]}, "c": {"300 K": [0.036, 0.35, 3.1, 25], "600 K": [0.025, 0.25, 2.4, 20], "900 K": [0.019, 0.19, 1.8, 16]}}, "fermi_level_above_the_conduction_band_bottom_eV": {"300 K": [-0.06, 0.0, 0.1, 0.19], "600 K": [-0.23, -0.11, 0.02, 0.17], "900 K": [-0.43, -0.26, -0.07, 0.13]}, "conductivity_mass_in_electron_masses": {"300 K": [0.58, 0.6, 0.79, 1.4], "600 K": [1.1, 1.1, 1.2, 1.8], "900 K": [1.7, 1.7, 1.8, null]}, "seebeck_mass_in_electron_masses": {"300 K": [0.63, 0.67, 1.3, 3.2], "600 K": [1.6, 1.6, 1.9, 2.4], "900 K": [2.0, 2.0, 2.0, 2.0]}, "highest_power_factor_over_relaxation_time_1e10_W_per_m_K2_s": {"300 K": 18, "600 K": 27, "900 K": null}, "doping_at_that_power_factor_per_cm3": {"300 K": 6e+20, "600 K": 6e+20, "900 K": null}, "seebeck_coefficient_at_that_power_factor_microvolt_per_K": {"300 K": -118, "600 K": -160, "900 K": null}, "gap_of_these_bands_eV": 4.1}, "structure": {"cell": {"a": 6.213, "c": 36.957}, "sites": [["Ag", "12c", 0, 0, 0.1707], ["Ta", "6b", 0, 0, 0], ["Ta", "18e", 0.3635, 0, 0.25], ["O", "12c", 0, 0, 0.0932], ["O", "18e", 0.752, 0, 0.25], ["O", "36f", 0.0347, 0.2768, 0.531]], "relaxed_in": "r²SCAN", "starting_structure": "a calculated one from the Materials Project"}, "ground_state": {"method": "r²SCAN", "program": "dft", "energy_above_hull_meV_per_atom": 0, "magnetic_order": "none"}, "notes_on_the_results": {"notes": ["The bands are r²SCAN's, corrected by a fit to HSE06's own levels at 34 k-points. Near the edges the fit misses a point that is left out of it by about 3 meV, on average.", "The bands have a gap of 4.10 eV, against a gap of 2.85 eV in r²SCAN with spin–orbit coupling.", "The sums count the calculated bands' states within 1.2 eV of the band edges, with BoltzTraP2's limit on the Fermi function's argument (fd._FD_XMAX) set to 60. For the second set, our script finds the mean squared velocity at each energy in bins of 0.005 meV, on up to eight randomly shifted k-meshes.", "BoltzTraP2 interpolated the bands from 636 k-points that symmetry leaves distinct, and misses further points near the edges by about 1 meV. The crystal's lattice planes lie up to 12.3 Å apart, so each k-point near a band edge was put on a line of 16 across the zone, at right angles to those planes. As a check, the sums were repeated with lines of half as many, and with a Fourier series that is smoother from one line to the next, each time with other random shifts. That changes the given tables of Seebeck coefficients and conductivities by 5% or less, with a coefficient's size taken as at least 86 μV/K and at most 500. Any that it changes by over 5%, or doesn't give, is null, as is an axis's coefficient wherever its conductivity is. So is any mass or power factor that rests on one, or itself changes by over 10%, or whose best doping isn't settled."]}, "run_times": {"this_property": ["r²SCAN+SOC single point with band energies, 6 runs (34 atoms, 32 k-points): from 17 s (bands at 9 k-points) to 77 s (bands at 30 k-points) on 16 vCPUs, summing to 4.0 min.", "Gaussian-process model of a hybrid's correction to the bands, 3 runs: 2 s each on 4 vCPUs (AMD EPYC), summing to 6 s.", "HSE06+SOC single point with band energies, 5 runs (34 atoms, 16 k-points, bands at 6 k-points, light settings): 5.7 to 7.0 min each on 32 vCPUs (Intel Xeon), summing to 32 min.", "r²SCAN+SOC single point with band energies, 12 runs (34 atoms, 32 k-points): from 51 s to 9.1 min (both of those: bands at 48 k-points) on 16 vCPUs (Intel Xeon), summing to 41 min.", "BoltzTraP2, band interpolation and Boltzmann transport, 3 runs (34 atoms, 30 bands): from 22 s (324 irreducible k-points) to 33 s (636 irreducible k-points) on 4 vCPUs (AMD EPYC), summing to 80 s.", "Together these used 29 vCPU-hours."]}}